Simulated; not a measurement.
{"formula": "Mg3Ag3AuZn2", "space_group": "P-62m", "property": "Bader charges", "method": {"name": "r²SCAN, with Bader's analysis of the density", "program": "our DFT code", "known_error": "In our tests on over 100 crystals, our DFT code's and VASP's mean charges of an element differed by 0.01 e in the median, and by about 0.3 e at most, in perchlorates, where our DFT code's match a calculation with all the electrons."}, "notes": ["A Bader charge is not an oxidation state: in a salt it's usually smaller, and in an alloy it also counts how the atoms share the space.", "Our own script averages the atoms' charges, and gives any maximum of the density on a bond between two like atoms of a non-metal or metalloid to those atoms.", "Electrons between the atoms, as in an electride, count as an atom's unless the density has a maximum there.", "The values leave out spin–orbit coupling."], "values": {"mean_charges_e": {"Mg": 1.56, "Ag": -0.77, "Au": -1.8, "Zn": -0.27}, "mean_basin_volumes_Å3": {"Mg": 6.2, "Ag": 23.4, "Au": 29.2, "Zn": 18.2}}, "structure": {"cell": {"a": 7.786, "c": 2.938}, "sites": [["Mg", "3f", 0.293, 0, 0], ["Ag", "3g", 0.6185, 0, 0.5], ["Au", "1b", 0, 0, 0.5], ["Zn", "2c", "1/3", "2/3", 0]], "relaxed_in": "r²SCAN", "starting_structure": "a calculated one from the Alexandria database"}, "ground_state": {"method": "r²SCAN", "program": "our DFT code", "energy_above_hull_meV_per_atom": 66, "magnetic_order": "none"}, "run_times": {"this_property": ["Our DFT code, r²SCAN single point with Bader charges (9 atoms, 833 k-points): 33 s on 4 vCPUs (AMD EPYC)."]}}